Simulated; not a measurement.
{"formula": "V3Si2O8", "space_group": "Pc", "property": "refractive index and optical absorption", "method": {"name": "r²SCAN+U by independent particles, moved to HSE06's gap, without excitons, local fields, phonons or spin–orbit coupling", "program": "dft", "known_error": "We have no test on magnets, and in our tests on 54 other crystals with direct gaps over 1.2 eV, it missed the refractive index measured below the gap by 3% on average."}, "notes": ["HSE06 can hold up moments and open a false gap in a compound that is really a metal, as many with one d electron or a mixed valence are.", "The onsets share the error of HSE06's gap. In our tests on seven magnetic oxides of Ti or V, HSE06's gap was 0.9 to 2.2 eV wider than the measured one.", "Coordinates of k are in the reciprocal axes of the conventional cell.", "The remaining notes are on the crystal's structure and ground state.", "In our tests on oxides, the gap in r²SCAN with a U missed measured ones by 0.5 eV on average, and was about as often too wide as too narrow.", "r²SCAN+U can choose the wrong magnetic order, or give one to a crystal that really has none.", "With a U, an order of the d orbitals can distort a crystal far more than it really does."], "caution": "Some of these results are doubtful; see the notes after them.", "values": {"refractive_index_at_long_wavelengths": 2.22, "electronic_permittivity": 4.97, "refractive_index_at_589_nm": 2.56, "refractive_index_at_589_nm_by_polarisation": {"along b": 2.48, "at 18° from a": 3.25, "at 45° from c": 1.95}, "birefringence_at_long_wavelengths": 0.434, "birefringence_at_589_nm": 1.294, "abbe_number": null, "onset_of_direct_absorption_at_1_per_μm_eV": 1.7, "onset_above_band_gap_eV": 0.0, "onset_of_direct_absorption_at_10_per_μm_eV": 1.93, "direct_absorption_at_589_nm_per_μm": 60, "efficiency_of_an_ideal_solar_cell_0.5_μm_thick_by_direct_absorption_percent": 27.8}, "structure": {"cell": {"a": 6.258, "b": 8.033, "c": 5.877, "beta": 117.11}, "sites": [["V", "2a", 0, 0.0003, 0], ["V", "2a", 0.2698, 0.2537, 0.3781], ["V", "2a", 0.5235, 0.4975, 0.2573], ["Si", "2a", 0.012, 0.3614, 0.7508], ["Si", "2a", 0.5136, 0.135, 0.0011], ["O", "2a", 0.0246, 0.2456, 0.5284], ["O", "2a", 0.0277, 0.2455, 0.9855], ["O", "2a", 0.2493, 0.4912, 0.867], ["O", "2a", 0.275, 0.0038, 0.8875], ["O", "2a", 0.5043, 0.2501, 0.7708], ["O", "2a", 0.5088, 0.2478, 0.228], ["O", "2a", 0.7586, 0.022, 0.1228], ["O", "2a", 0.7694, 0.4737, 0.6337]], "relaxed_in": "r²SCAN+U (U = 1 eV on V)", "starting_structure": "a calculated one from the Alexandria database"}, "ground_state": {"method": "r²SCAN+U", "program": "dft", "energy_above_hull_meV_per_atom": 26, "magnetic_order": "antiferromagnetic"}, "notes_on_the_results": {"notes": ["Every transition is moved up by 1.09 eV, which makes the least direct gap 1.70 eV, as in HSE06. That is also its band gap.", "The transition across r²SCAN+U's least direct gap, at the zone-boundary point k = (0.5, 0.5, −0.5), is weak: its Kane energy 2|p|²/m is 0.01 eV, as a mean over polarisations. No transition at that point up to 3.0 eV higher has a mean Kane energy of 1 eV.", "Some polarisation reaches 1 per μm at 1.70 eV, and at 3.39 eV all of them do, a spread of 1.69 eV. The first polarisation lies at 17° from c and the last at 40° from a, 85° apart. In between, the strongest absorption falls back to 1.5 per μm, at 3.24 eV.", "Up to 9 eV, the mean ε₂, smoothed, has peaks of 9.6 at 2.1 eV, 1.9 at 2.5 eV, 0.63 at 3.0 eV and 1.8 at 4.8 eV.", "Light of 589 nm lies above the direct gap, so the index there is the real part of a complex one, which we haven't tested and which can change fast with the wavelength. The mean index doesn't rise from 656 nm to 486, where it is 3.18 and 1.50, so it has no Abbe number.", "The mean indices, the absorption, its onsets and the efficiency are from n and k averaged over the three principal polarisations, whose permittivities are the eigenvalues of the complex tensor. The electronic permittivity is the mean of those eigenvalues in the static limit, and so needn't be the mean index squared. At 589 nm the three polarisations have indices of 1.95, 2.48 and 3.25, and coefficients 4πk/λ of 0.36, 88 and 92 per μm. The onsets that are given for single polarisations are for linear ones, which needn't be these. Where the polarisations differ much, a real film or powder can be far from their mean, depending on its grains' size and orientation. Strong transitions at lower photon energies push at least one polarisation's ε₁ near or below zero there. Local fields and those transitions' lifetimes would move and weaken that resonance, so the values at this wavelength are only rough.", "Sunlight (AM1.5G) offers 22.5 mA/cm² above the band gap of 1.70 eV, of which a film 500 nm thick on a mirror, with no reflection at its front, absorbs 21.6. With only the radiative loss of a perfect absorber with that gap, a film's efficiency would be 27.8%. That is as uncertain as the absorption near the edge.", "The shift exceeds the gap that it corrects, so the strength of the absorption near the edge is uncertain. Where that absorption is strong, the index is uncertain too, even at long wavelengths. In a magnet one shift for all transitions is crude, and those within an ion's own shell, which colour many such crystals, are missing.", "The remaining notes are on the crystal's structure and ground state.", "The crystal's relaxation began in space group Cmce with 26 atoms in the primitive cell, and didn't keep that symmetry."]}, "run_times": {"this_property": ["HSE06 single point with band energies (26 atoms, 32 k-points, bands at 5 k-points, spin-polarised): 2.4 min on 16 vCPUs (AMD EPYC).", "r²SCAN+U single point with independent-particle optics, 2 runs (26 atoms, 168 k-points, spin-polarised): 3.2 min (1 k-point for the optics, 62 empty bands) and 49 min (94 empty bands) on 16 vCPUs (AMD EPYC).", "Together these used 14 vCPU-hours."]}}